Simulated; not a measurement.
{"formula": "LaY3Co8", "space_group": "R3m", "property": "plasma frequency and Fermi velocity", "method": {"name": "r²SCAN", "program": "The DFT code and BoltzTraP2 26.3.1", "known_error": "In our tests on 28 metals, its plasma frequencies missed the measured ones by 13% in the median and were mostly too high, most of all in the magnets Fe and FeSn, at 1.7 and 2.6 times the measured."}, "notes": ["BoltzTraP2 interpolated the bands from 290 irreducible k-points. The sums over the Fermi surface are at 300 K, without spin–orbit coupling. The plasma frequency is Drude's, unscreened. All electrons are taken to have one mean free path λ, which isn't calculated. Correlations that make electrons heavier are left out.", "These are the figures of the magnetic order that is given, and can change much with that order.", "The remaining notes are on the crystal's structure and ground state.", "r²SCAN puts the magnetic metals Cr, Fe and Co too low in energy beside many of their compounds, so one that has been made can seem unstable, most of all where that element is among its competing phases.", "r²SCAN can give a metal moments that are too large, or that the real one lacks, and can choose the wrong order."], "values": {"plasma_frequency_eV": 2.45, "rms_fermi_velocity_1e5_m_per_s": 2.44, "resistivity_times_mean_free_path_1e-16_ohm_m2": 24.5, "lowest_plasma_frequency_eV": 2.14, "highest_plasma_frequency_eV": 2.6, "resistivity_times_mean_free_path_along_best_axis_1e-16_ohm_m2": 21.9, "resistivity_times_mean_free_path_along_worst_axis_1e-16_ohm_m2": 32.1, "spin_polarisation_of_current_percent": 36}, "structure": {"cell": {"a": 5.18, "c": 24.415}, "sites": [["La", "3a", 0, 0, 0], ["Y", "3a", 0, 0, 0.1276], ["Y", "3a", 0, 0, 0.5037], ["Y", "3a", 0, 0, 0.6306], ["Co", "3a", 0, 0, 0.3156], ["Co", "3a", 0, 0, 0.8157], ["Co", "9b", 0.1635, 0.8365, 0.4017], ["Co", "9b", 0.1707, 0.8293, 0.896]], "relaxed_in": "r²SCAN", "starting_structure": "a calculated one from the Alexandria database"}, "ground_state": {"method": "r²SCAN", "program": "dft", "energy_above_hull_meV_per_atom": 97, "magnetic_order": "ferromagnetic"}, "notes_on_the_results": {"notes": ["The plasma frequency is 2.60 eV in the ab plane and 2.14 along c, with a root mean square of 2.45.", "The resistivity times λ is 21.9 × 10⁻¹⁶ Ω m² in the ab plane and 32.1 along c, with a harmonic mean of 24.5.", "The mean plasma frequency is 2.02 eV for the majority spin and 1.39 eV for the minority spin, which add in squares. In these sums the two spins have 0.11 and 0.50 states per eV and atom, with root-mean-square velocities of 4.71 and 1.53 × 10⁵ m/s. With one relaxation time, the current's spin polarisation is 36%, in favour of the majority spin."]}, "run_times": {"this_property": ["r²SCAN single point with band energies, 5 runs (12 atoms, 500 k-points, spin-polarised): from 29 s (bands at 58 k-points) to 85 s (bands at 320 k-points) on 16 vCPUs (AMD EPYC), summing to 4.7 min.", "BoltzTraP2, band interpolation and Boltzmann transport, 3 runs (12 atoms, 21 bands): from 5 s (132 irreducible k-points) to 7 s (290 irreducible k-points) on 4 vCPUs (AMD EPYC), summing to 18 s.", "Together these used 77 vCPU-minutes."]}}